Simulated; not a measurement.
{"formula": "ZnInGaO4", "space_group": "R3m", "property": "shifts of the vibrations at Γ with pressure", "method": {"name": "harmonic modes at Γ, from force constants by perturbation theory in r²SCAN, in cells with 2% less and more volume, with the shape and atoms relaxed", "program": "The DFT code, with our own scripts for the modes and their slopes", "known_error": "In our tests on 14 insulators without moments, half of 62 measured slopes, all under 10 cm⁻¹ per GPa, were met within 0.4, and nine in ten within 1.1."}, "notes": ["A Grüneisen parameter is −d ln ν/d ln V, and a slope is that times the frequency over the bulk modulus, both at zero pressure and 0 K.", "In our tests, two codes' Grüneisen parameters differed by up to 0.15 for lines above 170 cm⁻¹, and mostly by up to 0.4 for those from 90 to 150, and none under 90 was compared. For a line near 90 cm⁻¹ that pressure softens fast, they were −5.9 and −4.4.", "Polar modes are taken at their transverse frequencies.", "The remaining notes are on the crystal's structure and ground state.", "The gap of an oxide of Zn, Cd, In or tetravalent Sn in r²SCAN is often half the real one."], "values": {"highest_mode_slope_cm-1_per_GPa": 5.3, "highest_mode_gruneisen_parameter": 1.49, "least_gruneisen_parameter_of_modes_from_50_cm-1": -0.4, "modes": [{"frequency_cm-1": 90, "symmetry": "E", "allowed_in": "Raman and infrared", "gruneisen_parameter": -0.4, "slope_cm-1_per_GPa": -0.2, "kinetic_energy_and_motion": "In 43%, Zn 37%"}, {"frequency_cm-1": 192, "symmetry": "A1", "allowed_in": "Raman and infrared", "gruneisen_parameter": 1.35, "slope_cm-1_per_GPa": 1.4, "kinetic_energy_and_motion": "O 35%, In 34%, Ga 27%"}, {"frequency_cm-1": 225, "symmetry": "A1", "allowed_in": "Raman and infrared", "gruneisen_parameter": 1.8, "slope_cm-1_per_GPa": 2.2, "kinetic_energy_and_motion": "Zn 69%, In 24%"}, {"frequency_cm-1": 339, "symmetry": "A1", "allowed_in": "Raman and infrared", "gruneisen_parameter": 1.44, "slope_cm-1_per_GPa": 2.7, "kinetic_energy_and_motion": "O 55%, Ga 45%"}, {"frequency_cm-1": 375, "symmetry": "E", "allowed_in": "Raman and infrared", "gruneisen_parameter": 1.49, "slope_cm-1_per_GPa": 3.1, "kinetic_energy_and_motion": "O 90%"}, {"frequency_cm-1": 423, "symmetry": "E", "allowed_in": "Raman and infrared", "gruneisen_parameter": 2.06, "slope_cm-1_per_GPa": 4.8, "kinetic_energy_and_motion": "O 87%; stretches Zn–O"}, {"frequency_cm-1": 505, "symmetry": "A1", "allowed_in": "Raman and infrared", "gruneisen_parameter": 1.24, "slope_cm-1_per_GPa": 3.5, "kinetic_energy_and_motion": "O 95%"}, {"frequency_cm-1": 558, "symmetry": "E", "allowed_in": "Raman and infrared", "gruneisen_parameter": 1.9, "slope_cm-1_per_GPa": 5.9, "kinetic_energy_and_motion": "O 88%; stretches Ga–O"}, {"frequency_cm-1": 595, "symmetry": "A1", "allowed_in": "Raman and infrared", "gruneisen_parameter": 1.33, "slope_cm-1_per_GPa": 4.4, "kinetic_energy_and_motion": "O 94%"}, {"frequency_cm-1": 648, "symmetry": "A1", "allowed_in": "Raman and infrared", "gruneisen_parameter": 1.49, "slope_cm-1_per_GPa": 5.3, "kinetic_energy_and_motion": "O 95%; stretches Ga–O"}], "other_modes_as_cm-1_and_gruneisen_parameter": [[138, 0.5], [350, 1.68]], "bulk_modulus_GPa": 181, "percent_change_of_axes_for_1_percent_of_volume": {"a": 0.33, "c": 0.34}}, "structure": {"cell": {"a": 3.311, "c": 25.763}, "sites": [["Zn", "3a", 0, 0, 0], ["In", "3a", 0, 0, 0.2157], ["Ga", "3a", 0, 0, 0.4316], ["O", "3a", 0, 0, 0.0978], ["O", "3a", 0, 0, 0.3553], ["O", "3a", 0, 0, 0.5074], ["O", "3a", 0, 0, 0.9235]], "relaxed_in": "r²SCAN", "starting_structure": "a calculated one from the Materials Project"}, "ground_state": {"method": "r²SCAN", "program": "dft", "energy_above_hull_meV_per_atom": 22, "magnetic_order": "none"}, "notes_on_the_results": {"notes": ["A separate calculation of its harmonic spectrum, by frozen waves, found no imaginary mode at its own wavevectors."]}, "run_times": {"this_property": ["r²SCAN relaxation in a fixed cell, 5 runs (7 atoms, 578 k-points): from 16 s to 35 s (both of those: 3 steps) on 4 vCPUs, summing to 2.2 min.", "r²SCAN DFPT Γ-point phonons with their ground state, 3 runs (7 atoms, 256 k-points): 97 s to 4.7 min each on 16 vCPUs (AMD EPYC), summing to 8.2 min.", "Together these used 2.3 vCPU-hours."]}}